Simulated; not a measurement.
{"formula": "Sr3CaPtO6", "space_group": "R-3c", "property": "Seebeck coefficient against doping and temperature", "of": {"carriers": "holes"}, "method": {"name": "Boltzmann equation at a constant relaxation time, on r²SCAN's bands with spin–orbit coupling", "program": "The DFT code and BoltzTraP2 26.3.1", "known_error": "In our only tests with gaps over 1 eV in r²SCAN, on three oxides and TiCoSb, whose gaps reach 2.2 eV, it fell short of all 14 measured coefficients, typically by a third."}, "notes": ["BoltzTraP2 interpolated the bands from 93 k-points that symmetry leaves distinct, and misses further points near the edges by about 1 meV.", "Each mass is that of one parabolic band with as many holes and the same conductivity or Seebeck coefficient.", "The values without an axis are for grains of all orientations side by side.", "While one sign of carrier conducts, the coefficient depends on how the relaxation time changes with energy, and not on its length. The second set of values has scattering in proportion to the density of states, which in doped crystals missed measurements by more, nearly always falling short, and sometimes had the wrong sign.", "Doping only moves the Fermi level in the static crystal's bands, which is crude at 10²¹ per cm³. Phonon drag and polarons are left out, and whether the crystal can be so doped or so heated isn't calculated.", "The remaining notes are on the crystal's structure and ground state.", "In our tests on compounds of Rh, Ir, Pd, Pt or Au with oxygen or a halogen, the gap in r²SCAN was typically 30 to 50% narrower than HSE06's, which may itself be too wide."], "caution": "Some of these results are doubtful; see the notes after them.", "structure": {"cell": {"a": 9.733, "c": 11.504}, "sites": [["Sr", "18e", 0.3652, 0, 0.25], ["Ca", "6a", 0, 0, 0.25], ["Pt", "6b", 0, 0, 0], ["O", "36f", 0.0242, 0.1802, 0.3938]], "relaxed_in": "r²SCAN", "starting_structure": "a guess, made by putting other elements into another crystal's structure, and relaxing or resizing it with learned potentials"}, "values": {"net_doping_per_cm3": [1e+18, 1e+19, 1e+20, 1e+21], "seebeck_coefficient_microvolt_per_K": {"300 K": [744, 546, 348, 154], "600 K": [783, 585, 386, 184], "900 K": [801, 603, 404, 202]}, "seebeck_coefficient_with_scattering_by_density_of_states_microvolt_per_K": {"300 K": [647, 449, 254, 88], "600 K": [743, 544, 346, 153], "900 K": [777, 579, 380, 182]}, "seebeck_coefficient_by_axis_microvolt_per_K": {"a": {"300 K": [741, 543, 345, 150], "600 K": [784, 586, 387, 185], "900 K": [803, 605, 406, 204]}, "c": {"300 K": [747, 549, 352, 158], "600 K": [783, 585, 386, 182], "900 K": [799, 601, 402, 199]}}, "conductivity_over_relaxation_time_1e18_per_ohm_m_s": {"300 K": [0.0027, 0.027, 0.27, 2.2], "600 K": [0.0015, 0.015, 0.15, 1.4], "900 K": [0.0011, 0.011, 0.11, 0.96]}, "conductivity_over_relaxation_time_by_axis_1e18_per_ohm_m_s": {"a": {"300 K": [0.0021, 0.021, 0.2, 1.7], "600 K": [0.0011, 0.011, 0.11, 1.0], "900 K": [0.0008, 0.008, 0.079, 0.72]}, "c": {"300 K": [0.0041, 0.041, 0.4, 3.4], "600 K": [0.0023, 0.023, 0.23, 2.1], "900 K": [0.0016, 0.016, 0.16, 1.4]}}, "fermi_level_below_the_valence_band_top_eV": {"300 K": [-0.16, -0.11, -0.04, 0.02], "600 K": [-0.39, -0.27, -0.15, -0.03], "900 K": [-0.63, -0.45, -0.27, -0.08]}, "conductivity_mass_in_electron_masses": {"300 K": [10, 10, 11, 13], "600 K": [18, 18, 19, 21], "900 K": [26, 26, 27, 29]}, "seebeck_mass_in_electron_masses": {"300 K": [7.0, 7.0, 6.9, 6.3], "600 K": [4.7, 4.7, 4.7, 4.2], "900 K": [3.6, 3.6, 3.6, 3.2]}, "highest_power_factor_over_relaxation_time_1e10_W_per_m_K2_s": {"300 K": 5.6, "600 K": 4.6, "900 K": 3.9}, "doping_at_that_power_factor_per_cm3": {"300 K": 7e+20, "600 K": 8e+20, "900 K": 1e+21}, "seebeck_coefficient_at_that_power_factor_microvolt_per_K": {"300 K": 190, "600 K": 201, "900 K": 202}, "gap_of_these_bands_eV": 2.81}, "ground_state": {"method": "r²SCAN", "program": "dft", "energy_above_hull_meV_per_atom": 0, "magnetic_order": "none"}, "notes_on_the_results": {"notes": ["The holes are so heavy that they may hop rather than move in bands, which the calculation assumes.", "The bands have a gap of 2.81 eV, against a gap of 2.83 eV without spin–orbit coupling.", "Within 0.3 eV of their top, the valence bands have maxima at Γ (one valley) and at the zone-boundary point k = (0.5, 0.5, 0) (one valley, 0.04 eV lower). Here k is in the reciprocal axes of the conventional cell. Valleys with a barrier of under 15 meV between them count as one.", "The highest power factor is sought among the dopings of 10¹⁷ to 10²¹ per cm³ that give the coefficient the carriers' own sign, and leave the Fermi level within 0.5 eV of the gap. At 900 K it is still rising at one of those limits."]}, "run_times": {"this_property": ["r²SCAN+SOC single point with band energies, 2 runs (22 atoms, 32 k-points): 20 s (bands at 23 k-points) and 73 s (bands at 106 k-points) on 16 vCPUs (AMD EPYC).", "BoltzTraP2, band interpolation and Boltzmann transport (22 atoms, 11 bands, 93 irreducible k-points): 4 s on 4 vCPUs (Intel Xeon).", "BoltzTraP2, band interpolation and search for valleys (22 atoms, 11 bands, 93 irreducible k-points): 2 s on 4 vCPUs (Intel Xeon).", "Together these used 25 vCPU-minutes."]}}